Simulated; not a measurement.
{"formula": "K2AuP", "space_group": "Cmcm", "property": "point defect", "of": {"defect": "Au on K's site"}, "method": {"name": "HSE06 supercell at one k-point, with the atoms held where r²SCAN+rVV10 left them after a search in PBEsol, and corrected for its size", "program": "VASP 6.6.1, with our DFT code for the band gap and the permittivities, and pydefect 0.10.1 for the correction"}, "notes": ["Charges from +2 to −2 were calculated, in a supercell of 48 atoms whose images lie 9.7 Å apart. There, at one mean-value k-point, away from Γ, VASP relaxed 17 defect structures with PBEsol, and then, with r²SCAN+rVV10, the best at each charge that the defect held. A relaxation stops, often at its first step in the second functional, once it is predicted to gain under 4 meV more in the first or 8 meV in the second, and that gain is counted. One that runs out of steps may have up to 50 meV left. The size correction (after Kumagai and Oba) uses a static permittivity of 7.5 to 15.5 by axis.", "Where Au has a partly filled d or f shell, its levels are less sure, since its structures and spins come from semilocal functionals, and a hybrid too can misplace such a shell.", "An electron that might trap itself beside it wasn't sought. Only the nearest neighbours are listed, so longer bonds may be left out.", "The remaining notes are on the crystal's structure and ground state.", "The gap in r²SCAN+rVV10 is typically 20 to 30% too narrow, by our tests."], "caution": "Some of these results are doubtful; see the notes after them.", "values": {"host_band_gap_eV": 1.49, "stable_charges": [0], "transition_levels": []}, "structure": {"cell": {"a": 9.68, "b": 7.396, "c": 6.086}, "sites": [["K", "8g", 0.1716, 0.3541, 0.25], ["Au", "4a", 0, 0, 0], ["P", "4c", 0, 0.7485, 0.25]], "relaxed_in": "r²SCAN+rVV10", "starting_structure": "a measured one from the Crystallography Open Database"}, "ground_state": {"method": "r²SCAN+rVV10", "program": "our DFT code", "energy_above_hull_meV_per_atom": 0, "magnetic_order": "none"}, "notes_on_the_results": {"notes": ["VASP then ran HSE06 on four of the defect's structures and on the perfect cell, with the atoms held. Those are the states that were stable in r²SCAN or might become so, with any other spin that lay lowest in PBEsol but that neither of the two could hold, and the hybrid hasn't tested any other charge. The valence-band top is the perfect cell's highest level, moved by r²SCAN's step from its k-point to the true top, and the gap of 1.5 eV is HSE06's by our DFT code. These values leave out spin–orbit coupling, which narrows the ground state's gap by 0.10 eV.", "A carrier is widely spread in the hybrid. In so small a cell its exchange with itself and the size correction then make its level too deep, so that isn't settled.", "A charge of +1 isn't counted, since its last carriers are probably the band's own, which only so small a cell holds near the defect.", "As the Fermi level rises through the gap, the defect's charge seems to go from +1 to 0. (+1/0) isn't settled, and came out 0.04 eV above the valence-band top and 1.45 eV below the conduction-band bottom. No negative state was found to be stable in the gap (though the crossing (0/−1) lies only 0.04 eV inside the conduction band).", "Counting from the valence-band top, the study from r²SCAN+rVV10's energies, in the same gap, has (0/−1) at 1.35 eV; (−1/−2) at 1.40 eV.", "At a charge of 0, it has 2 P at 2.44 to 2.53 Å, 3 K at 3.02 to 3.45 Å and 2 Au at 3.14 to 3.26 Å, where K had 4 P at 3.27 to 3.55 Å, 5 K at 3.32 to 3.73 Å and 4 Au at 3.45 to 3.69 Å (of which 2 K are now 4.02 to 4.65 Å away, 2 Au are now 3.95 to 4.14 Å away and 2 P are now 4.41 to 4.84 Å away), and lies 1.3 Å off the site. At a charge of +1, with one unpaired electron and 65% of the atoms' spin on four P and one Au, it has 2 P at 2.51 Å, 2 Au at 3.17 Å and 5 K at 3.28 to 3.90 Å, where K had 4 P at 3.27 to 3.55 Å, 5 K at 3.32 to 3.73 Å and 4 Au at 3.45 to 3.69 Å (of which 2 Au are now 4.57 Å away and 2 P are now 4.32 Å away), and lies 1.1 Å off the site, and one P atom has moved 0.8 Å towards the defect's site.", "At a charge of +1 a carrier has a wide orbital, which in so small a cell gains up to 0.10 eV too much by exchange with itself, so it may be bound that much less."], "on_the_method": {"known_error": "This sort of defect wasn't checked systematically, but donors' levels deeper than 0.1 eV were 0.3 eV from measured ones on average, and anion vacancies' 0.5 eV."}}, "run_times": {"this_property": ["Our DFT code, r²SCAN single point, 2 runs (8 atoms): 8 s (48 k-points) and 9 s (180 k-points) on 4 vCPUs (AMD EPYC).", "Our DFT code, r²SCAN single point with band energies, 2 runs (8 atoms, 48 k-points): 8 s (bands at 8 k-points) and 9 s (bands at 70 k-points) on 4 vCPUs (AMD EPYC).", "Our DFT code, HSE06 single point with band energies (8 atoms, 105 k-points, bands at 1 k-point): 71 s on 16 vCPUs (AMD EPYC).", "Our DFT code, r²SCAN single point with band energies (8 atoms, 105 k-points, bands at 4 k-points): 8 s on 4 vCPUs (AMD EPYC).", "Our DFT code, r²SCAN DFPT Γ-point phonons, permittivity and Born charges with their ground state (8 atoms, 5×5×5 k-mesh, further k-points of its own for the field's response): 44 s on 16 vCPUs (AMD EPYC).", "pydefect, finite-size charge corrections, 23 runs: 2 to 4 s each on 4 vCPUs, summing to 53 s.", "Its runs, timed or not, include those on the perfect crystal, and the semilocal search for the defect's structures."]}}